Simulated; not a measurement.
{"formula": "NbRhGe", "space_group": "F-43m", "property": "point defect", "of": {"defect": "Ge vacancy"}, "method": {"name": "HSE06 supercell at one k-point, with the atoms held where r²SCAN left them after a search in PBEsol, and corrected for its size", "program": "VASP 6.6.1, with our DFT code for the band gap and the permittivities, and pydefect 0.10.1 for the correction"}, "notes": ["Each charge's spin was chosen at a k-point that splits degenerate levels, and in PBEsol unless another came close there, so a higher one may be the true one.", "The remaining notes are on the crystal's structure and ground state.", "In an intermetallic compound, boride, carbide or silicide of a transition metal, the gap in r²SCAN can be too wide as well as too narrow."], "caution": "Some of these results are doubtful; see the notes after them.", "structure": {"cell": {"a": 5.94}, "sites": [["Nb", "4a", 0, 0, 0], ["Rh", "4c", 0.25, 0.25, 0.25], ["Ge", "4b", 0.5, 0.5, 0.5]], "relaxed_in": "r²SCAN", "starting_structure": "a guess, made by putting other elements into a known structure and scaling its cell"}, "values": {"host_band_gap_eV": 1.34, "stable_charges": [2, 1, 0, -1], "further_charges_may_be_stable": true, "transition_levels": [{"charges": "+2/+1", "above_valence_band_eV": 0.68, "below_conduction_band_eV": 0.66}, {"charges": "+1/0", "above_valence_band_eV": 0.84, "below_conduction_band_eV": 0.5}, {"charges": "0/-1", "above_valence_band_eV": 0.98, "below_conduction_band_eV": 0.36}]}, "ground_state": {"method": "r²SCAN", "program": "our DFT code", "energy_above_hull_meV_per_atom": 7, "magnetic_order": "none"}, "notes_on_the_results": {"notes": ["Charges from +2 to −4 were calculated, in a supercell of 48 atoms whose images lie 10.3 Å apart. There, at one mean-value k-point, away from Γ, VASP relaxed 17 defect structures with PBEsol, and then, with r²SCAN, the best at each charge that the defect held. A relaxation stops, often at its first step in the second functional, once it is predicted to gain under 4 meV more in the first or 8 meV in the second, and that gain is counted. One that runs out of steps may have up to 50 meV left. The size correction (after Kumagai and Oba) uses a static permittivity of 29.", "VASP then ran HSE06 on seven of the defect's structures and on the perfect cell, with the atoms held. Those are the states that were stable in r²SCAN or might become so, and the hybrid hasn't tested any other charge. The valence-band top is the perfect cell's highest level, moved by r²SCAN's step from its k-point to the true top, and the gap of 1.3 eV is HSE06's by our DFT code.", "A charge of −2, −3 or −4 isn't counted, since its last carriers may belong to the host, and stay near the defect only in so small a cell. But it may be a real state of the defect.", "As the Fermi level rises through the gap, the defect's charge seems to go from +2 to +1, then 0, then −1, then −2, then −3, then −4. (+2/+1) lies 0.68 eV above the valence-band top and 0.66 eV below the conduction-band bottom. (+1/0) lies 0.84 eV above the valence-band top and 0.50 eV below the conduction-band bottom. (0/−1) lies 0.98 eV above the valence-band top and 0.36 eV below the conduction-band bottom. (−1/−2) isn't settled, and came out 1.12 eV above the valence-band top and 0.22 eV below the conduction-band bottom. (−2/−3) isn't settled, and came out 1.25 eV above the valence-band top and 0.10 eV below the conduction-band bottom. (−3/−4) isn't settled, and came out 1.32 eV above the valence-band top and 0.02 eV below the conduction-band bottom.", "Counting from the valence-band top, the study from r²SCAN's energies, in the same gap, has (+2/+1) at 0.69 eV; (+1/0) at 0.84 eV; (0/−1) at 1.08 eV. Not all of that study's levels are settled.", "At a charge of 0, its 4 nearest Rh (at first 2.57 Å away) move by under 0.05 Å on average, and its 6 nearest Nb (at first 2.97 Å away) move by under 0.05 Å on average. At a charge of −1, with three unpaired electrons and 76% of the atoms' spin on six Nb, its 4 nearest Rh (at first 2.57 Å away) move by under 0.05 Å on average, and its 6 nearest Nb (at first 2.97 Å away) move by under 0.05 Å on average. At a charge of +1, with one unpaired electron and 76% of the atoms' spin on six Nb, its 4 nearest Rh (at first 2.57 Å away) move about 0.05 Å inwards, and its 6 nearest Nb (at first 2.97 Å away) move about 0.05 Å outwards. At a charge of −2, with two unpaired electrons and 74% of the atoms' spin on six Nb, its 4 nearest Rh (at first 2.57 Å away) move about 0.05 Å outwards, and its 6 nearest Nb (at first 2.97 Å away) move about 0.05 Å inwards. At a charge of +2, its 4 nearest Rh (at first 2.57 Å away) move about 0.1 Å inwards, and its 6 nearest Nb (at first 2.97 Å away) move about 0.05 Å outwards.", "This method has missed carriers that trap themselves on low-spin Co in its oxides, so it may miss one on Rh here, and a level near a band edge may in truth be deeper. That near the conduction-band bottom, and at so high a charge, (−1/−2), (−2/−3) and (−3/−4) may not lie in the gap at all, given the error of the correction for the cell's size.", "In r²SCAN another spin lay about as low at a charge of 0 and −1. The hybrid wasn't run with that spin, so such a charge may be more stable than it seems here.", "The charges +1 and 0 are stable by 0.08 eV at most, which is within this method's error, so they may not all be stable.", "The remaining notes are on the crystal's structure and ground state.", "The crystal lies 7 meV per atom above another structure of this formula, one from the Materials Project in space group Pnma."], "on_the_method": {"known_error": "This sort of defect wasn't checked systematically, but donors' levels deeper than 0.1 eV were 0.3 eV from measured ones on average, and anion vacancies' 0.5 eV."}}, "run_times": {"this_property": ["Our DFT code, r²SCAN single point (3 atoms, 6×6×6 k-mesh): 5 s on 4 vCPUs (Intel Xeon).", "Our DFT code, HSE06 single point with band energies (3 atoms, 7×7×7 k-mesh, bands at 3 k-points): 23 s on 16 vCPUs (Intel Xeon).", "Our DFT code, r²SCAN single point with band energies (3 atoms, 7×7×7 k-mesh, bands at 4 k-points): 6 s on 4 vCPUs (Intel Xeon).", "Our DFT code, r²SCAN DFPT Γ-point phonons, permittivity and Born charges with their ground state (3 atoms, 432 k-points, 1,024-point k-mesh for the density and further k-points of its own for the field's response): 32 s on 4 vCPUs (Intel Xeon).", "pydefect, finite-size charge corrections, 27 runs: 2 to 3 s each on 4 vCPUs, summing to 56 s.", "Its runs, timed or not, include those on the perfect crystal, and the semilocal search for the defect's structures."]}}